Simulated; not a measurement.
{"material": "amorphous SiO₂/largely crystalline HfO₂ with an oxide layer of 75% Ce and 25% Sr", "family": "dipole layers between amorphous silica and largely crystalline hafnia", "design": {"dopant": "Sr", "codopant": "Ce", "share": 75}, "added_cations_1e14_per_cm2": {"Ce": 5.44, "Sr": 1.81}, "method": "Learned potentials made this structure. NEP89 quenched the two films, and PET-MAD relaxed them, and then, with every mass set to 25 u, melted the middle of the stack at 5000 K, held it at 3200 K for 4.5 ps, cooled it to 1400 K in 9 ps and then to 100 K, and relaxed it. r²SCAN at 500 eV (PAW, Γ point, dipole correction) then relaxed it for up to 12 steps, towards 0.12 eV/Å. Atoms tagged 0 stayed where the potentials put them, and those tagged 2 moved as one body. The undoped stacks' and crystalline oxides' values were calculated beforehand in the DFT code, with the same PAW files. A threshold shift is the vacuum step of a blank, which is the same stack with a layer of HfO₂, less this stack's.", "check_against_measurements": "This method missed its check: for six elements, differences between mean shifts were 0.32 V off, where 0.25 was allowed and predicting no change gives 0.44. That supports a large change's direction, and not its size. The other quantities are unchecked. No measured shift was compared for Ce. Measured with Sr alone, in other stacks: the most negative of five caps of unknown dose (Kirsch et al., Applied Physics Letters, 2008), whose shifts were 0.25 to 0.6 V in size (Sivasubramani et al., VLSI Symposium 2007).", "limits": "There is no silicon channel, gate metal or fixed charge, and the layer was put at the interface by hand. The potentials have no explicit long-range electrostatics. PET-MAD's energies favour large dipoles more than r²SCAN's do, so it probably exaggerates differences between layers. The slab's free faces can set its gap. The melt's height is fixed by an assumed volume for each oxide, which the added thickness mostly repeats.", "note": "This is one small glass. Its step scatters from glass to glass by 0.6 to 1.2 V, depending on the layer, so only the mean of many is a prediction. A state's shares are as the DFT code divides it among the atoms, and another division would give other shares.", "zero_of_the_shifts": "The blank only adds HfO₂ to HfO₂, which should shift nothing, yet its vacuum step lies 0.26 ± 0.05 V from that of the stack with no layer, for an unknown cause. So the zero of these shifts is unsure by about that much, and those from the blank were mostly more negative than the measured ones.", "threshold_shift_of_all_cells_V": {"mean": -0.599, "standard_error": 0.063, "cells": 122, "mean_from_the_stack_with_no_layer": -0.347}, "r2SCAN": {"vacuum_step_hafnia_less_silica_eV": -0.787, "slab_gap_eV": 1.668, "highest_filled_state_shares": {"Si": 0.0, "O": 0.93, "Hf": 0.04, "Ce": 0.03, "Sr": 0.0}, "lowest_empty_state_shares": {"Si": 0.0, "O": 0.04, "Hf": 0.0, "Ce": 0.96, "Sr": 0.0}, "threshold_shift_V": -1.305, "largest_force_left_eV_per_angstrom": 0.082, "dopants": {"Ce": {"effective_coordination_number": 4.93, "oxygen_bond_angstrom": 2.222, "share_of_its_oxygens_on_Si": 0.19, "share_of_its_oxygens_on_Hf": 0.69}, "Sr": {"effective_coordination_number": 4.76, "oxygen_bond_angstrom": 2.51, "share_of_its_oxygens_on_Si": 0.7, "share_of_its_oxygens_on_Hf": 0.4}}, "Si_O_Si_bridges": 43, "oxygens_on_one_Si": 10, "O_O_bonds": 0}, "structure_from_the_learned_potentials": {"cell_angstrom": [10.5, 10.5, 29.0], "elements": "Si O Si Si Si O O O O Si O O Si O O O O O Si O O Si O O Si Si O Si O Si O O O O Si O O Si O Si O O O Si Si O Si Si Si O Si O O O Si O O O O O O O O Si O O O O O Si O O O Hf Hf Hf Hf Hf Hf O Hf O Hf O O O O O Hf Hf O O O O Hf O O O Hf O O O O O Hf O O O O Hf Hf Hf Hf O O O O O O O O Hf O Hf O O O Hf O O O O Hf O O O O Hf O Hf O O Hf O Ce O Sr O Sr O O O O O Ce O Ce Ce O O O O Ce O O Ce", "tags": "1111011000111011111000110010011000100100011110010011110001100100001101111212212111112121222112222111121212112122121122111121122111221122222212221111111111111111111111", "positions_angstrom": [[9.229, 2.093, 13.26], [4.875, 6.286, 16.294], [6.014, 9.218, 11.033], [2.619, 7.859, 9.196], [8.864, 7.868, 6.195], [7.41, 1.974, 15.896], [0.166, 6.49, 12.187], [5.533, 2.681, 6.532], [7.373, 4.471, 5.892], [2.384, 2.802, 8.748], [2.923, 9.86, 15.878], [9.26, 3.948, 10.134], [5.258, 4.738, 11.672], [10.433, 10.126, 8.423], [3.231, 9.374, 9.247], [9.165, 1.402, 9.66], [9.633, 7.685, 10.009], [3.272, 1.617, 9.503], [8.181, 7.515, 9.303], [9.747, 3.645, 5.244], [7.304, 3.575, 8.337], [9.928, 2.061, 5.624], [4.334, 5.933, 12.344], [0.409, 9.173, 11.858], [4.35, 5.27, 8.652], [6.373, 3.944, 7.043], [1.835, 7.354, 10.525], [0.784, 9.171, 7.411], [3.167, 4.187, 8.533], [0.334, 7.79, 11.141], [10.252, 2.249, 11.939], [6.188, 0.344, 5.514], [8.029, 0.079, 7.359], [1.421, 7.861, 8.097], [10.077, 2.565, 10.352], [2.064, 2.247, 7.285], [4.922, 0.519, 7.866], [7.75, 4.789, 13.624], [10.311, 8.581, 6.274], [8.949, 4.845, 6.025], [3.718, 6.763, 8.732], [9.58, 1.954, 17.488], [4.8, 8.306, 11.608], [8.472, 4.582, 8.885], [4.131, 0.247, 9.244], [1.906, 10.106, 6.728], [2.13, 1.106, 6.151], [6.871, 0.334, 13.489], [5.07, 1.144, 6.366], [5.334, 5.141, 7.384], [4.645, 7.426, 12.982], [5.31, 10.493, 10.316], [6.785, 4.784, 12.289], [7.791, 5.942, 9.415], [7.746, 10.481, 5.753], [3.649, 1.097, 5.568], [9.071, 6.394, 5.52], [5.146, 4.928, 10.056], [7.53, 10.121, 14.79], [9.815, 1.931, 7.253], [0.899, 1.515, 5.153], [5.466, 0.952, 14.053], [9.45, 4.824, 7.582], [9.256, 0.728, 8.192], [8.181, 7.773, 7.68], [7.981, 8.925, 5.314], [4.493, 3.448, 12.256], [8.609, 6.166, 13.84], [8.751, 1.072, 5.036], [10.248, 6.407, 13.781], [7.022, 8.411, 10.021], [1.067, 2.906, 9.725], [8.605, 8.43, 16.377], [7.016, 9.209, 23.535], [3.578, 7.894, 16.079], [8.766, 6.625, 22.436], [5.264, 1.373, 22.433], [4.961, 5.911, 18.36], [5.264, 6.623, 22.437], [3.238, 4.804, 18.063], [6.579, 3.479, 20.008], [5.401, 8.884, 16.084], [8.899, 0.273, 16.208], [1.653, 5.945, 20.281], [1.763, 0.004, 23.904], [8.489, 9.285, 19.967], [0.019, 5.216, 21.956], [0.885, 4.062, 18.714], [0.015, 9.212, 23.536], [1.764, 6.623, 22.44], [0.011, 10.466, 21.951], [3.786, 7.722, 18.224], [6.958, 2.221, 18.504], [3.513, 10.461, 21.949], [0.015, 3.96, 23.537], [7.016, 2.486, 22.145], [1.762, 2.81, 23.961], [5.304, 6.838, 20.277], [7.123, 7.777, 19.798], [0.043, 7.76, 14.574], [8.762, 1.452, 20.38], [8.766, 8.061, 23.963], [8.926, 3.958, 19.446], [5.264, 0.002, 23.906], [7.141, 0.42, 19.636], [0.016, 7.742, 22.145], [6.705, 7.207, 17.992], [1.586, 2.53, 16.411], [8.763, 0.002, 23.91], [3.794, 8.976, 19.756], [8.766, 1.374, 22.435], [3.515, 9.21, 23.534], [0.077, 9.311, 20.076], [1.764, 8.063, 23.964], [1.941, 8.859, 20.41], [8.898, 3.646, 13.629], [7.017, 10.46, 21.95], [3.514, 7.736, 22.148], [1.763, 2.407, 20.321], [4.765, 4.222, 19.913], [0.512, 0.407, 19.054], [2.69, 4.223, 19.976], [0.014, 2.494, 22.142], [10.453, 7.76, 16.704], [8.687, 6.567, 20.346], [7.016, 7.736, 22.146], [8.762, 5.252, 23.907], [10.259, 5.711, 19.326], [7.783, 1.511, 12.832], [6.62, 4.68, 18.256], [5.265, 2.81, 23.96], [3.511, 5.209, 21.954], [10.345, 2.372, 19.414], [5.625, 1.633, 20.404], [7.012, 5.21, 21.952], [3.514, 2.487, 22.146], [5.263, 5.251, 23.91], [3.513, 3.958, 23.537], [8.766, 2.811, 23.963], [1.762, 1.375, 22.432], [4.363, 2.108, 16.315], [5.265, 8.061, 23.96], [7.015, 3.958, 23.535], [1.764, 5.253, 23.916], [4.932, 3.186, 14.551], [6.822, 9.744, 12.302], [2.124, 4.697, 12.534], [0.037, 7.764, 18.746], [1.224, 9.814, 13.918], [0.244, 9.866, 16.458], [3.166, 4.164, 14.688], [6.852, 4.635, 14.973], [6.045, 7.361, 13.761], [3.704, 0.01, 18.504], [6.896, 7.324, 15.726], [3.423, 7.818, 13.962], [1.681, 4.61, 16.407], [8.088, 3.561, 17.095], [0.6, 5.17, 14.372], [1.836, 6.918, 16.424], [7.455, 10.4, 17.656], [5.819, 9.379, 19.867], [5.62, 0.449, 16.483], [9.888, 1.181, 14.414], [9.916, 5.734, 17.241], [2.076, 0.715, 17.286]]}, "structure_after_r2SCAN": {"cell_angstrom": [10.5, 10.5, 29.0], "elements": "Si O Si Si Si O O O O Si O O Si O O O O O Si O O Si O O Si Si O Si O Si O O O O Si O O Si O Si O O O Si Si O Si Si Si O Si O O O Si O O O O O O O O Si O O O O O Si O O O Hf Hf Hf Hf Hf Hf O Hf O Hf O O O O O Hf Hf O O O O Hf O O O Hf O O O O O Hf O O O O Hf Hf Hf Hf O O O O O O O O Hf O Hf O O O Hf O O O O Hf O O O O Hf O Hf O O Hf O Ce O Sr O Sr O O O O O Ce O Ce Ce O O O O Ce O O Ce", "tags": "1111011000111011111000110010011000100100011110010011110001100100001101111212212111112121222112222111121212112122121122111121122111221122222212221111111111111111111111", "positions_angstrom": [[9.146, 2.182, 13.167], [4.785, 6.415, 16.108], [6.002, 9.237, 10.969], [2.634, 7.875, 9.181], [8.864, 7.868, 6.195], [7.233, 2.129, 15.71], [0.126, 6.582, 12.087], [5.533, 2.681, 6.532], [7.373, 4.471, 5.892], [2.384, 2.802, 8.748], [2.828, 9.97, 15.686], [9.259, 3.968, 10.122], [5.157, 4.718, 11.606], [10.433, 10.126, 8.423], [3.229, 9.393, 9.217], [9.16, 1.415, 9.653], [9.648, 7.717, 9.929], [3.259, 1.622, 9.506], [8.181, 7.527, 9.288], [9.747, 3.645, 5.244], [7.304, 3.575, 8.337], [9.928, 2.061, 5.624], [4.225, 5.94, 12.196], [0.404, 9.28, 11.703], [4.35, 5.27, 8.652], [6.373, 3.944, 7.043], [1.848, 7.389, 10.51], [0.784, 9.171, 7.411], [3.167, 4.187, 8.533], [0.339, 7.867, 11.053], [10.245, 2.314, 11.917], [6.188, 0.344, 5.514], [8.029, 0.079, 7.359], [1.421, 7.861, 8.097], [10.072, 2.586, 10.322], [2.064, 2.247, 7.285], [4.922, 0.519, 7.866], [7.672, 4.886, 13.544], [10.311, 8.581, 6.274], [8.949, 4.845, 6.025], [3.718, 6.763, 8.732], [9.476, 2.135, 17.308], [4.77, 8.297, 11.441], [8.461, 4.598, 8.878], [4.124, 0.263, 9.236], [1.906, 10.106, 6.728], [2.13, 1.106, 6.151], [6.802, 0.44, 13.364], [5.07, 1.144, 6.366], [5.334, 5.141, 7.384], [4.567, 7.433, 12.813], [5.309, 10.538, 10.298], [6.654, 4.741, 12.274], [7.788, 5.956, 9.422], [7.746, 10.481, 5.753], [3.649, 1.097, 5.568], [9.071, 6.394, 5.52], [5.177, 4.896, 10.004], [7.463, 10.258, 14.675], [9.815, 1.931, 7.253], [0.899, 1.515, 5.153], [5.401, 1.096, 13.883], [9.45, 4.824, 7.582], [9.256, 0.728, 8.192], [8.181, 7.773, 7.68], [7.981, 8.925, 5.314], [4.35, 3.452, 12.171], [8.524, 6.269, 13.65], [8.751, 1.072, 5.036], [10.158, 6.519, 13.654], [7.038, 8.45, 9.982], [1.061, 2.923, 9.708], [8.532, 8.621, 16.274], [6.915, 9.499, 23.314], [3.482, 8.012, 15.853], [8.665, 6.915, 22.216], [5.162, 1.663, 22.213], [4.876, 6.117, 18.177], [5.163, 6.913, 22.217], [3.163, 4.97, 17.882], [6.531, 3.748, 19.812], [5.31, 8.991, 15.774], [8.808, 0.409, 16.094], [1.568, 6.158, 20.057], [1.662, 0.294, 23.684], [8.397, 9.553, 19.761], [-0.082, 5.506, 21.736], [0.782, 4.274, 18.496], [-0.086, 9.502, 23.315], [1.663, 6.913, 22.22], [-0.09, 10.756, 21.731], [3.676, 7.9, 17.98], [6.872, 2.47, 18.302], [3.411, 10.751, 21.729], [-0.086, 4.25, 23.317], [6.914, 2.776, 21.925], [1.661, 3.1, 23.741], [5.147, 7.178, 20.06], [7.027, 8.059, 19.603], [-0.098, 7.892, 14.423], [8.644, 1.737, 20.173], [8.665, 8.351, 23.742], [8.834, 4.197, 19.278], [5.163, 0.292, 23.686], [7.033, 0.688, 19.455], [-0.086, 8.032, 21.925], [6.57, 7.462, 17.814], [1.475, 2.656, 16.204], [8.661, 0.292, 23.69], [3.74, 9.091, 19.557], [8.665, 1.664, 22.215], [3.414, 9.499, 23.314], [-0.007, 9.534, 19.898], [1.663, 8.353, 23.744], [1.87, 9.112, 20.186], [8.794, 3.722, 13.548], [6.915, 10.749, 21.73], [3.413, 8.026, 21.928], [1.673, 2.624, 20.102], [4.716, 4.532, 19.744], [0.408, 0.627, 18.864], [2.624, 4.444, 19.8], [-0.087, 2.784, 21.922], [10.375, 7.927, 16.559], [8.58, 6.836, 20.13], [6.914, 8.026, 21.926], [8.66, 5.542, 23.687], [10.156, 5.927, 19.158], [7.745, 1.568, 12.653], [6.56, 4.94, 18.052], [5.164, 3.1, 23.739], [3.41, 5.499, 21.734], [10.251, 2.591, 19.212], [5.528, 1.925, 20.187], [6.911, 5.5, 21.731], [3.412, 2.777, 21.926], [5.161, 5.541, 23.689], [3.412, 4.248, 23.317], [8.665, 3.1, 23.743], [1.661, 1.665, 22.212], [4.226, 2.222, 16.121], [5.164, 8.351, 23.74], [6.914, 4.248, 23.315], [1.663, 5.543, 23.696], [4.871, 3.322, 14.442], [6.759, 9.763, 12.267], [2.011, 4.759, 12.431], [-0.031, 7.969, 18.586], [1.087, 9.967, 13.783], [0.178, 10.028, 16.313], [3.102, 4.302, 14.558], [6.827, 4.809, 14.926], [5.959, 7.327, 13.593], [3.664, 0.135, 18.252], [6.837, 7.463, 15.571], [3.336, 7.872, 13.756], [1.594, 4.758, 16.266], [7.978, 3.732, 16.881], [0.484, 5.277, 14.262], [1.736, 7.054, 16.211], [7.303, 10.598, 17.487], [5.718, 9.656, 19.67], [5.478, 0.529, 16.319], [9.785, 1.294, 14.339], [9.791, 5.949, 17.059], [1.997, 0.863, 17.116]]}, "run_times": ["melt and quench of 2 cells with the learned potential PET-MAD, 64 runs (166 atoms): 2,033 to 5,588 s each on 4 vCPUs (AMD EPYC, Intel Xeon).", "r²SCAN relaxation, 128 runs (166 atoms): 487 to 14,001 s each on 16 vCPUs (AMD EPYC, Intel Xeon).", "HSE06 single point, 4 runs (166 atoms): 531 to 1,068 s each on 16 vCPUs (AMD EPYC, Intel Xeon)."]}